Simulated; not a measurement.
{"formula": "KPb2NpBr8", "space_group": "P2/m", "property": "electric field gradients and quadrupole couplings", "method": {"name": "r²SCAN+U (U = 1 eV on Np)", "program": "dft", "known_error": "In our tests on 74 crystals, none a known magnet or with a U, 83 quadrupole couplings lay typically 10% from the measured ones, but small ones can be far off, and in four salts with nearly degenerate d orbitals Fe's Mössbauer splittings were mostly 1.6 to 3 times too large."}, "notes": ["The gradients are for atoms at rest. Vzz is the tensor's principal value of largest size. A coupling is the size of eQVzz/h, for the isotope's tabulated quadrupole moment Q (Stone, IAEA, INDC(NDS)-0833, 2021). A site's number counts its element's sites in the structure's order.", "Spin–orbit coupling is left out, which can move the gradients at and beside Pb and Np. In our tests it moved some heavy elements' by next to nothing, and Bi's in Bi₂Se₃ by over half.", "We haven't compared a gradient at Pb with measurement, so the known error doesn't cover it.", "The gradients are those of the magnetic state, whose order, uneven filling of the orbitals or slight distortion can give a site a gradient or an asymmetry that the structure's symmetry forbids. Where it makes a site's atoms differ, the largest is given. An NQR line leaves out the hyperfine field of that order, which would split it.", "The remaining notes are on the crystal's structure and ground state.", "The ground state's moments on neptunium are the spins alone, without the orbital moments that spin–orbit coupling brings. The real moments on neptunium, and their order, may be quite different, or they may vanish.", "With spin–orbit coupling a gap in r²SCAN+U is usually too narrow, so it needn't be nearer the real one than the gap without.", "r²SCAN+U can choose the wrong magnetic order, or give one to a crystal that really has none."], "caution": "Some of these results are doubtful; see the notes after them.", "values": {"sites": {"K": {"Vzz_1e21_V_per_m2": 0.5, "asymmetry": 0.65, "isotope": "39K", "quadrupole_coupling_size_MHz": 0.734, "highest_NQR_line_MHz": 0.392}, "Pb": {"Vzz_1e21_V_per_m2": -7.79, "asymmetry": 0.43}, "Np": {"Vzz_1e21_V_per_m2": null}, "Br1": {"Vzz_1e21_V_per_m2": -15.6, "asymmetry": 0.63, "Vzz_axis": "at 88° to its shortest bond (to Pb)", "isotope": "79Br", "quadrupole_coupling_size_MHz": 116, "highest_NQR_line_MHz": 61.8}, "Br2": {"Vzz_1e21_V_per_m2": -14.1, "asymmetry": 0.57, "Vzz_axis": "at 80° to its shortest bond (to Np)", "isotope": "79Br", "quadrupole_coupling_size_MHz": 105, "highest_NQR_line_MHz": 55.5}, "Br3": {"Vzz_1e21_V_per_m2": 14.5, "asymmetry": 0.48, "Vzz_axis": "at 29° to its shortest bond (to Np)", "isotope": "79Br", "quadrupole_coupling_size_MHz": 108, "highest_NQR_line_MHz": 56.3}}}, "structure": {"cell": {"a": 6.942, "b": 9.184, "c": 7.168, "beta": 90.69}, "sites": [["K", "1a", 0, 0, 0], ["Pb", "2l", 0.5, 0.2456, 0.5], ["Np", "1b", 0, 0.5, 0], ["Br", "2m", 0.2643, 0, 0.6332], ["Br", "2n", 0.2418, 0.5, 0.6663], ["Br", "4o", 0.2501, 0.2741, 0.1497]], "relaxed_in": "r²SCAN+U (U = 1 eV on Np)", "starting_structure": "a calculated one from the Alexandria database"}, "ground_state": {"method": "r²SCAN+U", "program": "dft", "energy_above_hull_meV_per_atom": 42, "magnetic_order": "ferromagnetic", "kind_of_order_is_decided_in_this_method": false}, "notes_on_the_results": {"notes": ["In 10²¹ V/m², Vzz comes out as −9.05 (asymmetry 0.93) at Np. That isn't given as a value, since the f shell may be partly filled, and this calculation can't be relied on for which of its orbitals are filled.", "By Löwdin's projections, Br1's p orbital along the axis of Vzz holds 1.94 electrons, and the two across it 1.76 each on average; Br2's p orbital along the axis of Vzz holds 1.90 electrons, and the two across it 1.76 each on average; Br3's p orbital along the axis of Vzz holds 1.71 electrons, and the two across it 1.87 each on average. These counts move charge from anions to cations, so they compare only between sites with like neighbours, and to about 0.03 electron. In our tests an imbalance of under 0.2 electron followed the gradient poorly.", "Where the asymmetry is near 1, Vzz's sign and axis say little.", "The remaining notes are on the crystal's structure and ground state.", "The magnetic order is undecided, since the lowest states are too close to rank with confidence.", "The gap depends on the order: in r²SCAN+U and on the same k-points, another state, with opposed spins and no net moment, has a gap that is 0.09 eV wider.", "The electrons with a U may settle in several states, and this is the lowest that a search found in this cell."]}, "run_times": {"this_property": ["r²SCAN+U single point with electric field gradients (12 atoms, 96 k-points, spin-polarised): 38 s on 16 vCPUs (Intel Xeon).", "r²SCAN+U single point (12 atoms, 96 k-points, spin-polarised): 30 s on 16 vCPUs (AMD EPYC).", "Together these used 18 vCPU-minutes."]}}